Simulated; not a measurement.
{"material": "amorphous SiO₂/largely crystalline HfO₂ with an oxide layer of 50% Pm and 50% Sm, at 10.9×10¹⁴ cations/cm²", "family": "thinner and thicker dipole layers between amorphous silica and largely crystalline hafnia", "design": {"dopant": "Pm", "codopant": "Sm", "share": 50, "cations": 12}, "added_cations_1e14_per_cm2": {"Pm": 5.44, "Sm": 5.44}, "method": "Learned potentials made this structure. NEP89 quenched the two films, and PET-MAD relaxed them, and then, with every mass set to 25 u, melted the middle of the stack at 5000 K, held it at 3200 K for 4.5 ps, cooled it to 1400 K in 9 ps and then to 100 K, and relaxed it. r²SCAN in our DFT code at 500 eV (PAW, Γ point, dipole correction) then relaxed it for up to 12 steps, towards 0.12 eV/Å. Atoms tagged 0 stayed where the potentials put them, and those tagged 2 moved as one body. The undoped stacks' and crystalline oxides' values were calculated beforehand in our DFT code, with the same PAW files. A threshold shift is the vacuum step of a blank, which is the same stack with a layer of HfO₂, less this stack's. The learned potential is poor for open 4f shells, so it melted La in place of Pm, and only the DFT relaxation tells the two apart. There Pm is trivalent, with its 4f electrons held in the core, so their levels are left out of the gap. The learned potential is poor for open 4f shells, so it melted Y in place of Sm, and only the DFT relaxation tells the two apart. There Sm is trivalent, with its 4f electrons held in the core, so their levels are left out of the gap. The blank's layer has as many cations as this one. What HSE06 adds to the blank is taken from a blank with eight. No cell was tested for whether bonds still join the silica to the hafnia.", "check_against_measurements": "At this dose the method failed its check. With La, Al and Y, mean shifts from the blank were 0.37 V off, where predicting no shift gives 0.29, though the three came out in the measured order. From the stack with no layer, which wasn't the check's zero, they were 0.20 V off. The measured values were interpolated or scaled from other doses, and the other elements and quantities are unchecked at this one. No measured shift was compared for Pm. No measured shift was compared for Sm.", "limits": "There is no silicon channel, gate metal or fixed charge, and the layer was put at the interface by hand. The potentials have no explicit long-range electrostatics. PET-MAD's energies favour large dipoles more than r²SCAN's do, so it probably exaggerates differences between layers. The slab's free faces can set its gap. The melt's height is fixed by an assumed volume for each oxide, which the added thickness mostly repeats.", "note": "This is one small glass. Its step scatters from glass to glass by 0.6 to 1.2 V, depending on the layer, so only the mean of many is a prediction. A state's shares are as our DFT code divides it among the atoms, and another division would give other shares.", "caution": "Some of these results are doubtful; see the notes after them.", "zero_of_the_shifts": "The blank only adds HfO₂ to HfO₂, which should shift nothing, yet its vacuum step lies 0.41 ± 0.05 V from that of the stack with no layer, for an unknown cause. So the zero of these shifts is unsure by about that much, and those from the blank were mostly more negative than the measured ones.", "threshold_shift_of_all_cells_V": {"mean": -0.766, "standard_error": 0.071, "cells": 128, "mean_from_the_stack_with_no_layer": -0.356}, "r2SCAN": {"vacuum_step_hafnia_less_silica_eV": -0.063, "slab_gap_eV": 3.557, "highest_filled_state_shares": {"Si": 0.0, "O": 0.95, "Hf": 0.05, "Sm": 0.0, "Pm": 0.0}, "lowest_empty_state_shares": {"Si": 0.05, "O": 0.55, "Hf": 0.03, "Sm": 0.14, "Pm": 0.23}, "threshold_shift_V": -1.789, "largest_force_left_eV_per_angstrom": 0.091, "dopants": {"Pm": {"effective_coordination_number": 5.18, "oxygen_bond_angstrom": 2.358, "share_of_its_oxygens_on_Si": 0.44, "share_of_its_oxygens_on_Hf": 0.48}, "Sm": {"effective_coordination_number": 5.71, "oxygen_bond_angstrom": 2.328, "share_of_its_oxygens_on_Si": 0.46, "share_of_its_oxygens_on_Hf": 0.54}}, "Si_O_Si_bridges": 39, "oxygens_on_one_Si": 18, "O_O_bonds": 0}, "structure_from_the_learned_potentials": {"cell_angstrom": [10.5, 10.5, 31.0], "elements": "Si O O O O O O Si O Si O O Si O Si Si O O O O O O O Si O Si Si Si O Si O O Si O Si O O O Si Si O O O O O O Si Si O O O O O O Si Si O O O O O Si Si O O O O Si O Si O Si Hf O O Hf O O Hf Hf Hf O O Hf O O Hf O O O O O O Hf Hf O O Hf O O O O O O O O Hf O O Hf O O Hf Hf O O Hf O O O O O O Hf O Hf O O O Hf O O O Hf Hf Hf Hf O O O O O Hf Hf O Sm Sm Pm O Pm O O Sm Pm Sm O O O Pm O O Pm O O O Sm O O O Pm O Sm O O", "tags": "111010101010111010011001010101100011111010010110000111001101001101000001211112221112221121212212111211121112221221221211222121111212212121212222111111111111111111111111111111", "positions_angstrom": [[7.988, 8.261, 13.579], [2.522, 7.401, 11.769], [8.571, 8.537, 12.106], [4.388, 4.452, 6.233], [1.708, 8.522, 9.471], [7.135, 4.186, 6.166], [2.312, 2.674, 16.84], [8.097, 5.47, 6.542], [4.652, 6.218, 12.556], [2.338, 1.19, 5.978], [6.594, 1.39, 9.938], [5.652, 2.505, 7.611], [5.436, 7.116, 9.754], [6.839, 6.36, 10.161], [8.993, 2.793, 14.734], [0.326, 8.301, 8.603], [9.376, 0.277, 10.839], [5.387, 7.601, 8.211], [7.51, 8.94, 7.144], [7.053, 2.255, 12.486], [6.787, 7.16, 13.198], [2.685, 3.723, 7.946], [7.8, 0.941, 7.735], [3.058, 3.488, 12.859], [9.202, 10.196, 5.589], [5.996, 2.1, 11.261], [0.176, 9.542, 5.92], [3.423, 6.068, 11.455], [9.549, 5.746, 5.841], [3.386, 1.059, 11.177], [4.65, 8.763, 13.584], [5.148, 8.707, 5.949], [6.307, 1.23, 8.382], [0.181, 9.492, 7.534], [1.935, 8.743, 11.042], [8.265, 4.181, 14.194], [9.65, 8.346, 9.718], [4.077, 6.224, 9.993], [7.387, 5.054, 9.309], [5.132, 10.328, 6.205], [2.13, 5.375, 16.567], [1.743, 5.409, 6.005], [5.978, 4.854, 8.447], [5.376, 3.551, 11.027], [0.517, 6.892, 7.812], [3.432, 1.655, 9.678], [5.403, 9.336, 18.309], [0.481, 6.482, 6.238], [0.49, 7.967, 5.453], [2.345, 2.781, 5.52], [3.814, 0.568, 5.66], [5.386, 8.204, 11.014], [2.841, 10.045, 11.332], [8.96, 7.572, 14.663], [2.765, 4.144, 6.375], [6.256, 7.944, 6.88], [8.011, 4.134, 10.487], [6.484, 9.539, 19.584], [8.501, 5.274, 8.117], [4.886, 1.007, 11.826], [6.557, 0.323, 5.542], [7.849, 10.387, 6.473], [5.359, 7.742, 12.6], [0.567, 9.016, 11.864], [1.267, 0.123, 5.348], [0.976, 2.547, 9.644], [5.297, 0.058, 7.831], [2.272, 2.344, 8.691], [1.971, 1.234, 7.561], [5.749, 4.013, 7.057], [7.004, 6.656, 6.262], [9.602, 9.235, 11.106], [9.983, 2.272, 25.217], [4.839, 0.777, 21.431], [5.378, 2.692, 19.339], [1.546, 6.038, 20.893], [1.372, 9.894, 19.726], [3.585, 4.021, 25.643], [2.143, 7.52, 24.122], [4.734, 5.769, 25.21], [6.186, 5.565, 21.419], [4.694, 5.463, 16.999], [10.04, 3.266, 15.991], [9.981, 5.772, 25.225], [5.983, 5.77, 23.625], [6.025, 0.519, 25.591], [3.634, 3.726, 20.264], [2.189, 4.245, 21.702], [8.833, 7.523, 25.652], [10.226, 5.568, 20.705], [8.837, 0.528, 25.652], [4.954, 3.862, 21.743], [8.834, 4.02, 25.647], [4.732, 9.267, 25.215], [0.491, 9.45, 21.565], [0.733, 9.265, 23.64], [7.238, 0.351, 21.944], [1.285, 9.07, 17.904], [7.458, 4.012, 21.979], [0.776, 4.023, 25.59], [6.75, 7.488, 21.924], [2.685, 4.69, 11.795], [9.929, 0.692, 21.322], [3.261, 9.268, 23.828], [4.052, 8.808, 20.97], [1.672, 7.271, 19.155], [3.124, 6.437, 17.906], [8.512, 2.273, 23.828], [0.777, 0.522, 25.59], [7.398, 7.522, 24.118], [8.684, 0.422, 18.232], [3.585, 7.52, 25.642], [9.984, 9.271, 25.227], [6.269, 6.034, 18.136], [8.511, 9.274, 23.841], [3.257, 5.77, 23.826], [8.438, 0.072, 20.159], [0.74, 2.271, 23.634], [10.06, 5.55, 17.618], [7.862, 2.095, 20.167], [0.731, 5.775, 23.638], [3.264, 2.269, 23.833], [6.026, 4.027, 25.59], [6.236, 2.259, 21.387], [3.586, 0.518, 25.646], [5.797, 9.267, 21.582], [1.97, 0.333, 22.066], [10.035, 8.373, 17.709], [4.559, 3.605, 13.538], [7.399, 0.523, 24.124], [4.736, 5.599, 19.823], [8.51, 5.773, 23.837], [6.025, 7.516, 25.586], [0.807, 4.011, 17.676], [7.396, 4.023, 24.118], [3.173, 0.101, 20.538], [4.732, 2.27, 25.222], [2.115, 3.584, 14.159], [5.986, 2.276, 23.64], [7.681, 7.247, 17.362], [0.775, 7.522, 25.6], [5.986, 9.266, 23.633], [2.147, 4.02, 24.117], [2.148, 0.519, 24.119], [10.003, 2.102, 13.652], [6.596, 4.539, 12.5], [9.27, 6.894, 19.204], [9.956, 3.099, 21.277], [10.342, 3.061, 19.072], [5.754, 0.931, 14.429], [9.35, 8.738, 20.557], [2.891, 1.961, 19.657], [8.77, 5.717, 15.947], [2.59, 9.012, 14.665], [3.752, 4.066, 15.663], [5.999, 10.19, 17.051], [5.044, 7.769, 18.145], [3.288, 0.58, 14.83], [9.752, 2.41, 11.087], [2.573, 2.075, 12.16], [2.288, 4.804, 19.103], [7.504, 2.488, 17.809], [7.39, 5.792, 19.805], [5.245, 2.467, 16.226], [3.942, 10.079, 18.581], [4.039, 1.585, 17.744], [0.992, 10.221, 16.185], [2.655, 8.086, 16.754], [7.959, 1.734, 15.43], [8.427, 9.484, 16.46], [7.291, 4.631, 17.103], [1.293, 1.72, 15.122], [1.647, 7.697, 21.961], [7.36, 9.586, 14.244]]}, "structure_after_r2SCAN": {"cell_angstrom": [10.5, 10.5, 31.0], "elements": "Si O O O O O O Si O Si O O Si O Si Si O O O O O O O Si O Si Si Si O Si O O Si O Si O O O Si Si O O O O O O Si Si O O O O O O Si Si O O O O O Si Si O O O O Si O Si O Si Hf O O Hf O O Hf Hf Hf O O Hf O O Hf O O O O O O Hf Hf O O Hf O O O O O O O O Hf O O Hf O O Hf Hf O O Hf O O O O O O Hf O Hf O O O Hf O O O Hf Hf Hf Hf O O O O O Hf Hf O Sm Sm Pm O Pm O O Sm Pm Sm O O O Pm O O Pm O O O Sm O O O Pm O Sm O O", "tags": "111010101010111010011001010101100011111010010110000111001101001101000001211112221112221121212212111211121112221221221211222121111212212121212222111111111111111111111111111111", "positions_angstrom": [[7.841, 8.651, 13.416], [2.38, 7.443, 11.726], [8.32, 8.852, 11.891], [4.388, 4.452, 6.233], [1.68, 8.586, 9.468], [7.135, 4.186, 6.166], [2.155, 3.127, 16.536], [8.097, 5.47, 6.542], [4.554, 6.347, 12.492], [2.338, 1.19, 5.978], [6.56, 1.317, 9.944], [5.652, 2.505, 7.611], [5.421, 7.185, 9.759], [6.783, 6.337, 10.195], [8.861, 3.111, 14.511], [0.326, 8.301, 8.603], [9.42, 0.4, 10.593], [5.387, 7.601, 8.211], [7.51, 8.94, 7.144], [6.954, 2.342, 12.431], [6.696, 7.43, 13.188], [2.685, 3.723, 7.946], [7.8, 0.941, 7.735], [2.961, 3.623, 12.63], [9.202, 10.196, 5.589], [5.932, 2.129, 11.197], [0.176, 9.542, 5.92], [3.341, 6.183, 11.359], [9.549, 5.746, 5.841], [3.309, 1.092, 11.184], [4.451, 8.882, 13.486], [5.148, 8.707, 5.949], [6.307, 1.23, 8.382], [0.181, 9.492, 7.534], [1.813, 8.808, 11.051], [8.129, 4.474, 13.956], [9.599, 8.355, 9.655], [4.035, 6.352, 9.926], [7.374, 5.062, 9.292], [5.132, 10.328, 6.205], [2.021, 5.796, 16.358], [1.743, 5.409, 6.005], [5.978, 4.854, 8.447], [5.36, 3.553, 10.795], [0.517, 6.892, 7.812], [3.405, 1.631, 9.67], [5.287, 9.729, 18.025], [0.481, 6.482, 6.238], [0.49, 7.967, 5.453], [2.345, 2.781, 5.52], [3.814, 0.568, 5.66], [5.356, 8.303, 10.968], [2.717, 10.104, 11.397], [8.944, 8.123, 14.446], [2.765, 4.144, 6.375], [6.256, 7.944, 6.88], [8.044, 4.139, 10.428], [6.374, 9.986, 19.265], [8.501, 5.274, 8.117], [4.803, 1.08, 11.829], [6.557, 0.323, 5.542], [7.849, 10.387, 6.473], [5.245, 7.891, 12.567], [0.411, 9.083, 11.8], [1.267, 0.123, 5.348], [0.976, 2.593, 9.62], [5.297, 0.058, 7.831], [2.272, 2.344, 8.691], [1.971, 1.234, 7.561], [5.749, 4.013, 7.057], [7.004, 6.656, 6.262], [9.505, 9.369, 10.957], [9.818, 2.776, 24.885], [4.716, 1.245, 21.104], [5.268, 3.141, 19.027], [1.359, 6.439, 20.694], [1.244, 10.337, 19.422], [3.42, 4.525, 25.312], [1.978, 8.024, 23.79], [4.568, 6.273, 24.878], [5.984, 6.043, 21.108], [4.573, 5.915, 16.744], [9.944, 3.628, 15.694], [9.816, 6.276, 24.893], [5.818, 6.274, 23.293], [5.86, 1.023, 25.259], [3.462, 4.138, 19.97], [2.055, 4.668, 21.447], [8.668, 8.027, 25.32], [10.053, 5.926, 20.516], [8.672, 1.032, 25.32], [4.798, 4.324, 21.425], [8.669, 4.524, 25.315], [4.567, 9.771, 24.883], [0.342, 9.954, 21.258], [0.568, 9.769, 23.308], [7.115, 0.859, 21.605], [1.128, 9.417, 17.672], [7.303, 4.506, 21.649], [0.611, 4.527, 25.258], [6.619, 7.963, 21.598], [2.671, 4.744, 11.475], [9.804, 1.21, 20.985], [3.096, 9.772, 23.496], [3.936, 9.252, 20.706], [1.45, 7.666, 18.904], [3.017, 6.821, 17.736], [8.347, 2.777, 23.496], [0.612, 1.026, 25.258], [7.233, 8.026, 23.786], [8.478, 0.895, 17.894], [3.42, 8.024, 25.31], [9.819, 9.775, 24.895], [6.172, 6.457, 17.813], [8.346, 9.778, 23.509], [3.092, 6.274, 23.494], [8.314, 0.586, 19.837], [0.574, 2.775, 23.302], [9.961, 5.944, 17.378], [7.745, 2.614, 19.836], [0.566, 6.278, 23.306], [3.099, 2.773, 23.501], [5.861, 4.53, 25.258], [6.092, 2.744, 21.044], [3.42, 1.022, 25.314], [5.684, 9.742, 21.263], [1.832, 0.82, 21.739], [9.852, 8.825, 17.402], [4.463, 3.675, 13.275], [7.234, 1.027, 23.792], [4.509, 6.047, 19.512], [8.345, 6.277, 23.505], [5.86, 8.02, 25.254], [0.684, 4.4, 17.447], [7.231, 4.527, 23.786], [3.054, 0.544, 20.248], [4.567, 2.774, 24.89], [1.981, 3.968, 13.843], [5.821, 2.78, 23.308], [7.523, 7.698, 17.017], [0.61, 8.026, 25.268], [5.821, 9.77, 23.301], [1.982, 4.524, 23.785], [1.983, 1.023, 23.787], [9.823, 2.427, 13.361], [6.518, 4.716, 12.329], [9.127, 7.337, 18.99], [9.693, 3.544, 20.983], [10.268, 3.463, 18.848], [5.708, 1.315, 14.321], [9.197, 9.265, 20.269], [2.78, 2.372, 19.322], [8.731, 6.14, 15.627], [2.587, 9.432, 14.626], [3.665, 4.519, 15.371], [5.866, 10.56, 16.734], [4.946, 8.168, 17.886], [3.371, 0.972, 14.88], [9.703, 2.499, 10.974], [2.454, 2.132, 12.119], [2.1, 5.219, 18.872], [7.222, 2.896, 17.518], [7.19, 6.232, 19.516], [5.28, 2.909, 15.994], [3.82, 10.418, 18.321], [3.853, 1.889, 17.324], [0.934, 10.558, 15.925], [2.562, 8.461, 16.57], [7.865, 2.05, 15.24], [8.221, 9.882, 16.243], [7.209, 5.033, 16.836], [1.153, 2.059, 14.846], [1.464, 8.178, 21.63], [7.159, 9.954, 14.058]]}, "notes_on_the_results": {"known_limit": "Where our DFT code holds a lanthanide's 4f shell in the core, it uses pslibrary's PAW files with an added f projector. That projector was set by agreement with VASP, so a repeat in VASP isn't wholly independent. "}, "run_times": ["melt and quench of 2 cells with the learned potential PET-MAD, 64 runs (174 atoms): 3,325 to 5,804 s each on 4 vCPUs (AMD EPYC, Intel Xeon).", "r²SCAN relaxation in our DFT code, 128 runs (174 atoms): 193 to 1,130 s each on 16 vCPUs (AMD EPYC, Intel Xeon).", "HSE06 single point in our DFT code, 4 runs (174 atoms): 570 to 1,102 s each on 16 vCPUs (AMD EPYC, Intel Xeon)."]}